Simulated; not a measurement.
{"formula": "Ba2MnV2O8(OH)", "space_group": "P2_1/m", "property": "magnetic ordering temperature, exchange couplings and magnons", "method": {"name": "r²SCAN+U (U = 1.7 eV on Mn and 1 eV on V) fit to collinear orders' energies, with a classical Monte Carlo", "program": "The DFT code and UppASD 6.0.2", "known_error": "On oxides and fluorides with a U it was mostly too low, and came within a quarter of the measured ordering temperature for 7 of 9 in our first test but only 1 of 11 in a second, where it gave 0.1 to 2 times the measured one, and it was far too high for a ferromagnetic iodide."}, "notes": ["These values belong to the calculated collinear order, which may well not be the real one, and another order would have others.", "The couplings are from the energies of collinear orders, with the relaxed crystal held. 13 runs were made, in cells of up to 60 atoms. The k-meshes have 24 to 48 points.", "The Curie–Weiss temperature is much rougher than an ordering temperature, and can have the wrong sign where couplings compete.", "A coupling's neighbours are the number of such pairs that an atom of its first site has, on average.", "With the same couplings, quantum spins S would have mean-field and Curie–Weiss temperatures (S + 1)/S times as large as these classical ones.", "With a U the couplings and magnons may still be too strong. Classical spins order too low, which can hide that in the temperature.", "The remaining notes are on the crystal's structure and ground state.", "In our tests on oxides, the gap in r²SCAN with a U missed measured ones by 0.5 eV on average, and was about as often too wide as too narrow.", "r²SCAN+U can choose the wrong magnetic order, or give one to a crystal that really has none."], "caution": "Some of these results are doubtful; see the notes after them.", "structure": {"cell": {"a": 7.884, "b": 6.213, "c": 9.057, "beta": 112.2}, "sites": [["Ba", "2e", 0.2661, 0.25, 0.7584], ["Ba", "2e", 0.6764, 0.25, 0.5895], ["Mn", "2a", 0, 0, 0], ["V", "2e", 0.0489, 0.25, 0.3311], ["V", "2e", 0.4487, 0.25, 0.1736], ["O", "2e", 0.2142, 0.25, 0.0504], ["O", "2e", 0.2686, 0.25, 0.4528], ["O", "2e", 0.5699, 0.25, 0.054], ["O", "2e", 0.8368, 0.25, 0.9389], ["O", "2e", 0.9273, 0.25, 0.4469], ["O", "4f", 0.0059, 0.0132, 0.2145], ["O", "4f", 0.4947, 0.5307, 0.7048], ["H", "2e", 0.7422, 0.25, 0.9877]], "relaxed_in": "r²SCAN+U (U = 1.7 eV on Mn and 1 eV on V)", "starting_structure": "a measured one from the Crystallography Open Database"}, "values": {"curie_temperature_K": null, "mean_field_temperature_K": 96, "curie_weiss_temperature_K": 96, "model_keeps_the_order": true, "magnon_bandwidth_meV": 25, "mean_spins_with_what_they_induce_μB": {"Mn": 4.0}, "chief_couplings": [{"pair": "Mn–Mn", "distance_Å": 3.11, "neighbours": 2, "J_meV": 12.3}, {"pair": "Mn–Mn", "distance_Å": 6.21, "neighbours": 2, "J_meV": 0.17}, {"pair": "Mn–Mn", "distance_Å": 7.88, "neighbours": 2, "J_meV": 0.02}]}, "ground_state": {"method": "r²SCAN+U", "program": "dft", "energy_above_hull_meV_per_atom": 0, "magnetic_order": "ferromagnetic", "kind_of_order_is_decided_in_this_method": false}, "notes_on_the_results": {"notes": ["They are fitted to E = −Σ J e·e over pairs of unit vectors, so a positive J favours parallel spins. There are 4 couplings, out to 9.1 Å, which take in those of longer bonds. Of the couplings, 1 is too small to tell from none, and taken as none. The fit misses the energies by 0.01 meV per spin, where those energies span 25 meV per spin.", "All of one atom's couplings add up to: Mn +24.9 meV.", "In the model this order is stable against every small turn, so no spiral, canting or other order lies lower.", "In a classical Monte Carlo (UppASD) it orders at 4.9 K, against 96 K in mean field. Its couplings of over a twentieth of the strongest join the spins only into chains. The Monte Carlo's figure then rests on what little holds the order together, and on the shape of the sample that was simulated, so it isn't given as a value. Whether and where the real crystal orders would also depend on quantum fluctuations and on the anisotropy, which is left out.", "The magnons are from linear spin-wave theory without anisotropy, and some spins twist almost freely, at least in one direction, so no stiffness is given for the long waves.", "The remaining notes are on the crystal's structure and ground state.", "The magnetic order is undecided, since the lowest states are too close to rank with confidence."]}, "run_times": {"this_property": ["r²SCAN+U single point, 13 runs (spin-polarised): from 19 s (30 atoms, 48 k-points) to 99 s (60 atoms, 24 k-points) on 16 vCPUs, summing to 11 min.", "UppASD, classical Heisenberg Monte Carlo temperature scan with the model's ground state and spin waves (2 spins and 6 couplings per cell, supercells of some thousands of spins): 16 s on 16 vCPUs (Intel Xeon).", "Together these used 2.9 vCPU-hours."]}}